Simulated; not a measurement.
{"series": "Capture at the levels of Al_Hf–Si_Hf in monoclinic HfO₂", "what_changes": "the charge", "about": "These values are gathered from the members' own records, and the series may have further members that aren't given here. A pair of members is compared in the methods that have both. The methods disagree on it if two put it in opposite orders, each by more than any stated margin, and it's otherwise too close to tell if one is within that margin. Signs are counted likewise. A percentage is null where the mean size is within the margin. Agreement between methods doesn't show that they're right.", "quantities": [{"quantity": "the level above the valence band, in eV", "methods_and_checks": ["DFT, in supercells of 120 to 224 sites, with the screened hybrid HSE06, r²SCAN with 1/ε∞ of exact exchange (DD-r²SCAN), the middle-range hybrid HISS and plain r²SCAN. Each has its own band edges and its own curves, along the line between the two charges' minima. A small v is a vacancy. HSE06's levels passed their lab check, missing 55 measured ones, mostly in Si, Ge and GaN, by 0.13 eV on average (10% of the gap), while HISS's and r²SCAN's failed it. HSE06's differences within a host missed by 0.14 eV, nearly their own mean size, its only three in oxides were about 0.4 eV too shallow, and no gate oxide or silicon nitride was checked."], "members": [{"member": "(+2/+1)", "note": "Its own record has further notes. The search for starts, in HSE06 or r²SCAN, met a state well under its own lowest Al_Hf–Si_Hf(+2), at this charge or another, in which the host had rearranged further or another defect had formed. That state wasn't taken as a start. The search for starts, in HSE06 or r²SCAN, met a state well under its own lowest Al_Hf–Si_Hf(+1), at this charge or another, in which the host had rearranged further or another defect had formed. That state wasn't taken as a start.", "HSE06": 0.31, "DD-r²SCAN": 0.82, "HISS": 0.86}, {"member": "(+1/0)", "note": "Its own record has further notes. It's outside the gap in r²SCAN. The search for starts, in HSE06 or r²SCAN, met a state well under its own lowest Al_Hf–Si_Hf(+1), at this charge or another, in which the host had rearranged further or another defect had formed. That state wasn't taken as a start. The search for starts, in HSE06 or r²SCAN, met a state well under its own lowest Al_Hf–Si_Hf(0), at this charge or another, in which the host had rearranged further or another defect had formed. That state wasn't taken as a start.", "HSE06": 0.61, "DD-r²SCAN": 1.06, "HISS": 1.08, "r²SCAN": -0.05}, {"member": "(0/-1)", "note": "Its own record has further notes. The search for starts, in HSE06 or r²SCAN, met a state well under its own lowest Al_Hf–Si_Hf(0), at this charge or another, in which the host had rearranged further or another defect had formed. That state wasn't taken as a start.", "HSE06": 1.02, "DD-r²SCAN": 1.46, "HISS": 1.43, "r²SCAN": 0.4}], "agreement": {"margin": 0.03, "all methods": {"on_each_pair's_order": {"agree": 3, "disagree": 0}}, "DD-r²SCAN against HSE06": {"on_each_member's_sign": {"agree": 3, "disagree": 0}, "on_each_pair's_order": {"agree": 3, "disagree": 0}, "mean_difference": 0.467, "mean_absolute_difference_as_percent_of_the_mean_size": 72.2, "mean_absolute_difference_in_changes_between_members_as_percent_of_their_mean_size": 9.9}, "HISS against HSE06": {"on_each_member's_sign": {"agree": 3, "disagree": 0}, "on_each_pair's_order": {"agree": 3, "disagree": 0}, "mean_difference": 0.477, "mean_absolute_difference_as_percent_of_the_mean_size": 73.7, "mean_absolute_difference_in_changes_between_members_as_percent_of_their_mean_size": 19.7}, "r²SCAN against HSE06": {"on_each_pair's_order": {"disagree": 0}, "mean_difference": -0.64, "mean_absolute_difference_as_percent_of_the_mean_size": 78.5, "mean_absolute_difference_in_changes_between_members_as_percent_of_their_mean_size": 9.8}}}, {"quantity": "the mean of the two charges' relaxation energies, in eV", "methods_and_checks": ["DFT, in supercells of 120 to 224 sites, with the screened hybrid HSE06, r²SCAN with 1/ε∞ of exact exchange (DD-r²SCAN), the middle-range hybrid HISS and plain r²SCAN. Each has its own band edges and its own curves, along the line between the two charges' minima. A small v is a vacancy. These missed their lab check: 20 in HSE06, mostly in GaN, were too large by 0.17 eV on average (53% of their mean), as an offset and not a factor, though changes within a host were good to 28%."], "members": [{"member": "(+2/+1)", "note": "Its own record has further notes. HSE06's, DD-r²SCAN's and HISS's rest on an extended curve.", "DD-r²SCAN": 1.35, "HISS": 1.51}, {"member": "(+1/0)", "note": "Its own record has further notes. HSE06's, DD-r²SCAN's and r²SCAN's rest on an extended curve.", "HSE06": 1.33, "DD-r²SCAN": 1.39, "HISS": 1.46}, {"member": "(0/-1)", "note": "Its own record has further notes. HSE06's, DD-r²SCAN's and r²SCAN's rest on an extended curve.", "HSE06": 1.47, "DD-r²SCAN": 1.52, "HISS": 1.58, "r²SCAN": 1.18}]}, {"quantity": "the classical barrier to capturing an electron, in eV, where the level is in the gap and the curves give one under 2.5", "methods_and_checks": ["DFT, in supercells of 120 to 224 sites, with the screened hybrid HSE06, r²SCAN with 1/ε∞ of exact exchange (DD-r²SCAN), the middle-range hybrid HISS and plain r²SCAN. Each has its own band edges and its own curves, along the line between the two charges' minima. A small v is a vacancy. These missed their lab check: half of 16 in HSE06 were 0.12 to 2.3 eV where the measured activation energy is under 0.09, so a high one doesn't show that the real capture is slow."], "members": [{"member": "(+2/+1)", "note": "Its own record has further notes. HSE06's is over 2.5."}, {"member": "(+1/0)", "note": "Its own record has further notes. HSE06's, DD-r²SCAN's and HISS's rest on an extended curve."}, {"member": "(0/-1)", "note": "Its own record has further notes. r²SCAN's rests on an extended curve."}]}, {"quantity": "the classical barrier to capturing a hole, in eV, where the level is in the gap and the curves give one under 2.5", "methods_and_checks": ["DFT, in supercells of 120 to 224 sites, with the screened hybrid HSE06, r²SCAN with 1/ε∞ of exact exchange (DD-r²SCAN), the middle-range hybrid HISS and plain r²SCAN. Each has its own band edges and its own curves, along the line between the two charges' minima. A small v is a vacancy. These missed their lab check: half of 16 in HSE06 were 0.12 to 2.3 eV where the measured activation energy is under 0.09, so a high one doesn't show that the real capture is slow."], "members": [{"member": "(+2/+1)", "note": "Its own record has further notes. HSE06's, DD-r²SCAN's and HISS's rest on an extended curve.", "DD-r²SCAN": 0.04, "HISS": 0.07}, {"member": "(+1/0)", "note": "Its own record has further notes. HSE06's and DD-r²SCAN's rest on an extended curve.", "HSE06": 0.08, "DD-r²SCAN": 0.01, "HISS": 0.02}, {"member": "(0/-1)", "note": "Its own record has further notes. HSE06's, DD-r²SCAN's, HISS's and r²SCAN's rest on an extended curve.", "HSE06": 0.01, "DD-r²SCAN": 0.01, "HISS": 0.0, "r²SCAN": 0.09}]}]}